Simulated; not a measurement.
{"property": "capture of carriers at a defect's level", "host": "Hf₀.₅Zr₀.₅O₂ in hafnia's polar orthorhombic form, with Hf and Zr in alternate (001) planes", "formula": "HfZrO4", "space_group": "Pc", "defect": "F on a site of O next to an interstitial O", "symbol": "F_O–O_i", "level": "(-2/-3)", "lies_on": "site 1 of O's 4 kinds (1 Hf and 2 Zr at a mean 2.11 Å in the crystal)", "series": ["Capture at the levels of F_O–O_i in Hf₀.₅Zr₀.₅O₂ in hafnia's polar orthorhombic form, with Hf and Zr in alternate (001) planes", "Capture at the (-2/-3) level of F_O in Hf₀.₅Zr₀.₅O₂ in hafnia's polar orthorhombic form, with Hf and Zr in alternate (001) planes, alone and with a neighbouring defect", "Capture at the (-2/-3) level of O_i in Hf₀.₅Zr₀.₅O₂ in hafnia's polar orthorhombic form, with Hf and Zr in alternate (001) planes, alone and with a neighbouring defect"], "method": "Every value is calculated by DFT, and not measured, in our plane-wave PAW DFT code. Each is under its method's name: the screened hybrid HSE06; DD-r²SCAN, which is r²SCAN with a share of 1/ε∞ = 0.205 of unscreened exact exchange; the middle-range hybrid HISS; or plain r²SCAN, whose gap is too narrow. The cell has 144 sites, on r²SCAN's lattice, with one mean-value k-point and smooth cutoffs centred on 510 eV (HSE06 and HISS) and 570 eV (DD-r²SCAN and r²SCAN). Each charge's start came from a search of many sites, shapes and spins in r²SCAN and HSE06, on an earlier build. HSE06 relaxed those starts. To find two states that a downhill path joins, one charge's structure is then given the other charge and relaxed. Each method relaxed both states at those spins, and followed each along the line through the minima, with closed shells kept unpolarised. Lower electronic states were searched for at both minima's structures, and not at the other points. The points take a looser SCF tolerance than the default, which moved a test's energy by under 0.2 meV. Where the carrier leaves its orbital on the defect, the difference of the two curves is extended as a straight line. Levels have Kumagai and Oba's correction (Phys. Rev. B 89, 195205), and count from that method's own band edges. The ions beyond the cell are added, as a second vibration that a point charge displaces, to the relaxation energies, Huang–Rhys factors, light, barriers and cross-sections. Cross-sections follow Alkauskas, Yan and Van de Walle (Phys. Rev. B 90, 075202), on each method's anharmonic curves. All take HSE06's electron–phonon coupling with the bands within 26 meV of the edge, uncorrected for the cell's charge, and a point charge's Sommerfeld factor at HSE06's harmonic mean mass. That analysis is by our own code. There is no spin–orbit coupling, dispersion term, vibrational entropy or narrowing of the gap by vibrations.", "lab_check": {"result": "This kind missed most of the marks that were set before it was compared with measurements. Only its levels passed. The figures are HSE06's, mostly for Si, Ge and GaN, and no gate oxide or silicon nitride was checked.", "levels": "Passed in HSE06 and DD-r²SCAN, and missed in the other two. 55 of 57 were found, and missed by 0.13 eV on average (10% of the gap), and by up to 0.67. DD-r²SCAN's missed by 0.13, HISS's by 0.18 and r²SCAN's by 0.28. Differences within a host missed by 0.14 eV, which is 90% of their mean size, though those over 0.2 eV had the right sign in 93% of pairs. The only three in oxides (Ga₂O₃ and ZnO) were all about 0.4 eV too shallow (34 to 71% of their depth). HSE06's gaps of GaN and AlN are 8% too narrow, and the other hybrids' 5 to 16% too wide. Oxides' gaps may be further off.", "relaxation_energies": "Missed. 20 were too large by 0.17 eV on average (53% of the measured mean), as an offset and not a factor, and the other hybrids' were larger still. In GaN about 0.07 eV of that comes from how the measured ones are defined. Changes within a host were good to 28%, and those over 0.1 eV had the right sign in 96% of pairs. Ten phonon energies were 37% too low, largely as they leave out the ions beyond the cell.", "light": "Missed. All 16 energies were too low, by 0.45 eV on average (17%; DD-r²SCAN's missed by 12% and HISS's by 11%) and by up to 1.3 in ZnO, though changes over 0.2 eV within a host all had the right sign. Ten widths in GaN were within 11% on average, but their order was unreliable.", "cross_sections": "Missed badly. 30 of 44 got a value. The 16 that release under three times their relaxation energy were off by a median factor of 10, and by up to 10⁵. The other 14 were off by a median factor of about 6,000, and by up to 10¹⁰ or more, nearly all too low, as were all 7 at attractive centres.", "barriers": "Missed. The cross-sections' own had a value for only 11, which missed by 0.02 eV on average, or as much as their size. Of the 16 classical barriers on the curves, 8 were under 0.1 eV, and the rest were 0.12 to 2.3 eV. So a high barrier or a small cross-section here doesn't show that the real capture is slow."}, "known_error": "A random sample, of 69 levels of 25 defects, was repeated in HSE06 in a cell about twice as large, at one k-point. In gaps over 2 eV the levels moved by 0.3% of the gap on average, the relaxation energies by 1.5% of their mean and the barriers by 5% of theirs. In narrower gaps those were 1.3%, 7% and 27%, the last mostly in a few cases. Cross-sections typically moved under twofold, but at worst by over 10⁵ (in Ge). By the later, fuller set of those repeats, about one in nine distances between the minima, and one in seven Huang–Rhys factors, moved by 10% or more. Searching 26 crossings in all coordinates changed their barriers by about 20% of their mean, and lowered 5 by over 0.1 eV. In a small cell, VASP's HSE06 repeated 172 sums of the two relaxation energies to 0.3% of their mean in the wider gaps, and to 0.5% in the narrower. In one more it ended in another electronic state, and was 55% higher. A barrier that rests on an extended curve is rough. Searching 61 defects again, with three times the random moves, found a lower state at 7 of their 183 stable charges (4%).", "definitions": "Q is the mass-weighted distance along the straight line from the higher charge's minimum (x = 0) to the lower's (x = 1). A charge's relaxation energy is its energy at the other's structure above its own minimum. Its phonon energy is from the cell's curvature along Q about that minimum, and its Huang–Rhys factor counts the phonons in its relaxation. A barrier on the curves is the least classical energy at which the two states meet, with the carrier at its band's edge. Tunnelling or a crossing off the line can make a real activation energy far lower, and a repulsive centre's field adds to it. Marcus's is (released − λ)²/4λ, for the mean relaxation energy λ, where the two are within twofold. A capture is inverted if it releases more than the final charge's relaxation energy. Light's energies are vertical ones, between the level and that band's edge. They're given where they lie in the gap and both charges keep the carrier on the defect, and don't show that it glows. A width is at half height, for a Gaussian. It takes one vibration along the line for all those in the cell, and so is narrower than they would give wherever soft and stiff ones both take part. A cross-section is for direct capture by many phonons alone, into one final structure, and is the coefficient over √(3kT/m), with the density-of-states mass. It leaves out capture through excited or hydrogen-like states, other vibrations, Auger capture and light, so a real one can be far larger. The carrier is taken to be in its band, though many oxides trap holes by themselves. A host's atom between the sites, with an empty site beside it, has sometimes just swung aside by about 1 Å, with its bonds whole. A small v is a vacancy.", "notes_with_values_in_HSE06_unless_they_name_another_method": ["In this host HSE06 traps a hole with no defect, about 0.35 eV from its band's edge. So a defect binds one only by as much as its level is deeper than that.", "Some of these results are doubtful; see the notes after them."], "band_gap_eV": {"HSE06": 5.62, "DD-r²SCAN": 6.33, "HISS": 6.49, "r²SCAN": 4.47}, "level_above_valence_band_eV": {"HSE06": 5.06, "DD-r²SCAN": 5.5, "HISS": 5.83, "r²SCAN": 4.25}, "distance_between_the_minima_u½Å": {"HSE06": 4.44, "DD-r²SCAN": 4.48, "HISS": 4.63, "r²SCAN": 4.41}, "longest_move_of_an_atom_Å": {"HSE06": 0.36, "DD-r²SCAN": 0.37, "HISS": 0.38, "r²SCAN": 0.37}, "part_of_each_relaxation_energy_from_ions_beyond_the_cell_eV": 0.29, "states": [{"charge": -2, "net_spin_μB": 1, "structure_in_HSE06": "One F lies between the sites, with 2 Hf at 2.14 to 2.43 Å, 1 Zr at 2.22 Å and 6 O at 2.35 to 2.69 Å. One O lies between the sites, with 2 Zr at 2.06 to 2.10 Å, 1 Hf at 2.14 Å, 1 F at 2.35 Å and 4 O at 2.43 to 2.62 Å. A 3-fold site of O is empty, 1.14 Å from the F and 1.28 Å from the O. Those two atoms are 2.35 Å apart. Of the host's other atoms, these have drawn together: O–Zr from 3.45 to 2.86 Å.", "relaxation_energy_eV": {"HSE06": 1.28, "DD-r²SCAN": 1.31, "HISS": 1.4, "r²SCAN": 1.18}, "phonon_energy_meV": {"HSE06": 22, "DD-r²SCAN": 23, "HISS": 23, "r²SCAN": 21}, "Huang_Rhys_factor": {"HSE06": 48.0, "DD-r²SCAN": 49.0, "HISS": 52.0, "r²SCAN": 46.0}}, {"charge": -3, "net_spin_μB": 0, "structure_in_HSE06": "One F lies between the sites, with 2 Hf at 2.15 to 2.36 Å, 1 Zr at 2.25 Å and 6 O at 2.33 to 2.63 Å. One O lies between the sites, with 2 Zr at 2.04 to 2.13 Å, 1 Hf at 2.15 Å, 1 F at 2.37 Å and 4 O at 2.43 to 2.60 Å. A 3-fold site of O is empty, 1.16 Å from the F and 1.29 Å from the O. Those two atoms are 2.37 Å apart. Of the host's other atoms, these have drawn together: Hf–O from 3.28 to 2.63 Å and O–Zr from 3.45 to 2.67 Å. Of the host's other atoms, these have drawn apart: Zr–O from 2.26 to 3.06 Å.", "relaxation_is_a_rough_one_from_an_extended_curve_in": "r²SCAN", "relaxation_energy_eV": {"HSE06": 1.21, "DD-r²SCAN": 1.29, "HISS": 1.41, "r²SCAN": 1.09}, "phonon_energy_meV": {"HSE06": 26, "DD-r²SCAN": 26, "HISS": 27, "r²SCAN": 25}, "Huang_Rhys_factor": {"HSE06": 39.0, "DD-r²SCAN": 42.0, "HISS": 45.0, "r²SCAN": 36.0}}], "electron_capture": {"reaction": "F_O–O_i(-2) + e⁻ → F_O–O_i(-3)", "centre": "repulsive", "energy_released_eV": {"HSE06": 0.56, "DD-r²SCAN": 0.83, "HISS": 0.66, "r²SCAN": 0.22}, "barrier_rests_on_an_extended_curve_in": "DD-r²SCAN", "barrier_on_the_curves_eV": {"DD-r²SCAN": 0.07}, "Marcus's_barrier_eV": {"HSE06": 0.09, "DD-r²SCAN": 0.04, "HISS": 0.1, "r²SCAN": 0.19}, "absorbed_light_that_frees_the_carrier_eV": {"HSE06": 1.84, "DD-r²SCAN": 2.14, "HISS": 2.07, "r²SCAN": 1.4}, "direct_multiphonon_cross_section_at_300_K_cm²": {"HSE06": 2.5e-21, "DD-r²SCAN": 2.9e-20, "HISS": 1.5e-21, "r²SCAN": 6.1e-23}, "its_range_among_the_hybrids_in_decades": 1.3, "in_HSE06": {"coupling_eV_per_u½Å": 0.004, "coupling_taken_at": "F_O–O_i(-3)", "Sommerfeld_factor_at_300_K": 0.0004, "coefficient_at_300_K_cm³_per_s": 2.1e-14, "cross_section_cm²": {"150 K": 1.8e-23, "450 K": 2.2e-20}, "its_activation_energy_near_300_K_eV": 0.16}}, "hole_capture": {"reaction": "F_O–O_i(-3) + h⁺ → F_O–O_i(-2)", "centre": "attractive", "energy_released_eV": {"HSE06": 5.06, "DD-r²SCAN": 5.5, "HISS": 5.83, "r²SCAN": 4.25}, "barrier_on_the_curves_eV": {"HSE06": "over 2.5", "DD-r²SCAN": "over 2.5", "HISS": "over 2.5", "r²SCAN": "over 2.5"}, "Marcus's_barrier_eV": {"HSE06": "over 2.5", "DD-r²SCAN": "over 2.5", "HISS": "over 2.5", "r²SCAN": 2.14}, "emitted_light_eV": {"HSE06": 3.78, "DD-r²SCAN": 4.19, "HISS": 4.43, "r²SCAN": 3.07}, "its_width_at_0_K_eV": {"HSE06": 0.49, "DD-r²SCAN": 0.49, "HISS": 0.5, "r²SCAN": 0.48}, "doubts_on_the_cross_section": "In HSE06 the capture releases over three times its relaxation energy, where one vibration gives far too little, and other routes usually take over. The coupling along the line is very weak, as it is where symmetry forbids it, so other vibrations, or a band just past the edge, may carry the capture. An attractive centre often captures much faster through its hydrogen-like states.", "direct_multiphonon_cross_section_at_300_K_cm²": {"HSE06": "under 1e-24", "DD-r²SCAN": "under 1e-24", "HISS": "under 1e-24", "r²SCAN": "under 1e-24"}, "in_HSE06": {"coupling_eV_per_u½Å": 0.0032, "coupling_taken_at": "F_O–O_i(-3)", "Sommerfeld_factor_at_300_K": 27.0}}, "agreement_between_methods": {"the_level_lies": {"in the gap's upper half": "HSE06, DD-r²SCAN, HISS and r²SCAN"}, "the_lower_barrier_on_the_curves_is": {"the electron's": "HSE06, DD-r²SCAN, HISS and r²SCAN"}, "the_electron's_capture_is": {"not inverted": "HSE06, DD-r²SCAN, HISS and r²SCAN"}, "the_hole's_capture_is": {"inverted": "HSE06, DD-r²SCAN, HISS and r²SCAN"}, "range_of_λ_among_the_hybrids_as_percent_of_its_mean": 12}, "atoms_in_HSE06": {"orbital_that_takes_the_carrier": "By Löwdin's projections at x = 0.5 and one k-point, which can make like atoms differ, it has 39% on Zr1 (mostly d), 18% on Hf4 (mostly d) and 16% on Zr3 (mostly d), and 7% on the half of the atoms that is furthest from the defect.", "bonds_and_near_distances_that_change_most_Å_from_-2_to_-3": ["Hf1–O9 3.076 → 2.629", "O12–Zr3 2.131 → 2.452", "O10–Zr3 2.312 → 2.544", "O6–Zr5 2.856 → 2.667", "Zr1–O4 2.936 → 3.057", "Zr1–O6 2.199 → 2.298"], "columns": "atom | place at x = 0, in Å from the defect's middle | move to x = 1, in Å | moments at x = 0 and 1, in μB | Bader charges likewise", "nearest_atoms": ["F1 | 0.08 -0.63 -0.96 | 0.07 -0.04 0.01 | 0.01 0.00 | -0.82 -0.82", "O1 | -0.17 0.50 1.08 | -0.01 -0.01 0.01 | 0.00 0.00 | -1.34 -1.34", "Zr1 | -0.93 -1.40 0.86 | -0.08 0.05 -0.02 | 0.49 0.00 | 2.36 2.12", "Zr2 | 1.83 1.10 0.78 | 0.01 0.00 0.01 | 0.00 0.00 | 2.71 2.71", "Hf1 | -0.48 1.12 -2.05 | -0.06 -0.04 0.06 | 0.00 0.00 | 2.80 2.80", "Hf2 | -0.38 1.09 3.13 | 0.00 -0.01 0.02 | 0.01 0.00 | 2.76 2.76", "O2 | 0.83 2.27 -0.68 | 0.02 -0.02 0.02 | 0.00 0.00 | -1.40 -1.40", "O3 | 1.31 0.12 -2.82 | 0.00 -0.01 0.00 | 0.00 0.00 | -1.36 -1.36", "O4 | 1.02 -2.85 -0.78 | 0.03 -0.04 -0.03 | 0.01 0.00 | -1.33 -1.33", "O5 | 1.53 0.25 2.80 | 0.00 0.01 0.00 | 0.00 0.00 | -1.37 -1.37", "Hf3 | 2.13 -1.54 -1.91 | 0.00 0.00 0.00 | 0.00 0.00 | 2.79 2.79", "O6 | -1.22 -0.76 2.95 | 0.09 -0.06 0.12 | 0.03 0.00 | -1.38 -1.38", "O7 | -1.45 -0.46 -2.92 | 0.03 -0.01 -0.07 | 0.00 0.00 | -1.37 -1.36", "O8 | 0.71 2.67 1.93 | 0.01 -0.01 0.01 | 0.00 0.00 | -1.39 -1.39", "O9 | -2.50 -0.42 -0.32 | 0.21 0.14 -0.26 | 0.04 0.00 | -1.38 -1.38", "O10 | -1.78 2.13 -0.72 | 0.05 0.09 0.00 | 0.00 0.00 | -1.38 -1.37", "Zr3 | -3.39 1.12 0.60 | 0.08 -0.23 0.17 | 0.04 0.00 | 2.71 2.42", "O11 | -3.92 0.12 2.42 | -0.02 0.08 0.24 | 0.02 0.00 | -1.40 -1.39", "Hf4 | -3.07 -1.60 3.19 | 0.03 0.03 -0.04 | 0.16 0.00 | 2.66 2.54", "Zr4 | -3.37 -3.91 0.62 | -0.01 0.01 -0.01 | 0.02 0.00 | 2.73 2.72", "O12 | -4.43 2.48 -0.68 | -0.03 0.00 -0.03 | 0.00 0.00 | -1.39 -1.40", "Zr5 | -0.80 -1.56 5.66 | -0.01 0.00 -0.04 | 0.01 0.00 | 2.73 2.73"]}, "curves_in_HSE06": {"columns": "x | Q in u½Å | the cell's energy in eV above its own minimum, of F_O–O_i(-2) | of F_O–O_i(-3). Brackets mark a point that the curve leaves out, as one charge's electrons are changing their state there or before it, and a dash one that wasn't obtained.", "points": ["-1.13 | -5.03 | 2.629 | –", "-0.88 | -3.90 | 1.429 | –", "-0.63 | -2.78 | 0.641 | (1.666)", "-0.38 | -1.71 | 0.211 | (1.270)", "0.00 | 0.00 | 0.000 | (0.927)", "0.25 | 1.11 | 0.062 | 0.640", "0.50 | 2.22 | 0.236 | 0.329", "0.75 | 3.33 | 0.534 | 0.092", "1.00 | 4.44 | 0.991 | 0.000", "1.32 | 5.84 | 1.847 | 0.174", "1.58 | 7.02 | 2.834 | 0.620", "1.85 | 8.23 | 4.152 | 1.419", "2.13 | 9.46 | 5.829 | 2.623"]}, "host_crystal": {"primitive_cell_Å": ["0.0000 5.0511 0.0000", "-0.0077 0.0000 5.0781", "5.2654 0.0000 -0.0080"], "supercell_matrix": [[-2, 1, -1], [1, -2, -1], [-1, -2, 1]], "nearest_image_Å": 12.5, "means_over_directions_in_r²SCAN": {"optical_permittivity": 4.88, "static_permittivity": 23.6, "mean_longitudinal_optical_phonon_meV": 83}, "masses_of_one_band_and_valley_in_HSE06": {"electron": {"density_of_states": 1.8, "harmonic_mean": 1.8}, "hole": {"density_of_states": 2.5, "harmonic_mean": 1.7}}}, "notes_on_the_results": {"notes_with_values_in_HSE06_unless_they_name_another_method": ["This F_O–O_i(-2) lies 0.04 eV above the lowest that was found at that charge. The level between the two charges' lowest states is at 5.10 eV from the valence band's edge.", "In F_O–O_i(-2), F has left its site.", "F_O–O_i(-2) is never the lowest charge (a negative U), by at least 0.15 eV: -1 and -3 are equal at 5.25 eV from the valence band's edge.", "In F_O–O_i(-3), F has left its site.", "At the other charge's structure F_O–O_i(-3) has a lower electronic state than the one whose values are given: by 0.13 eV in HSE06 (net spin 0 μB), 0.16 eV in DD-r²SCAN (net spin 0 μB) and 0.21 eV in HISS (net spin 0 μB).", "In HSE06, DD-r²SCAN and HISS the curves leave out one or more points at or between the minima, from where the energy or slope breaks from their trend, so barriers beyond that are less sure."]}, "run_times": ["HSE06 relaxation and search for lower electronic states in our DFT code, 3 runs (145 atoms): 29 to 43 s each on one H100.", "HSE06 in our DFT code: both charges' relaxations, the points of both curves, and the searches for lower electronic states (145 atoms): 222 s on one H100.", "HSE06 relaxation of the perfect supercell, and band edges in the primitive cell, in our DFT code (144 atoms): 24 s on one H200.", "HSE06 electron–phonon couplings with the band edges in our DFT code (145 atoms): 65 s on one H100.", "DD-r²SCAN in our DFT code: both charges' relaxations, the points of both curves, and the searches for lower electronic states (145 atoms): 303 s on one H100.", "DD-r²SCAN relaxation of the perfect supercell, and band edges in the primitive cell, in our DFT code (144 atoms): 31 s on one H200.", "HISS in our DFT code: both charges' relaxations, the points of both curves, and the searches for lower electronic states (145 atoms): 324 s on one H100.", "HISS relaxation of the perfect supercell, and band edges in the primitive cell, in our DFT code (144 atoms): 34 s on one H200.", "r²SCAN in our DFT code: both charges' relaxations, the points of both curves, and the searches for lower electronic states (145 atoms): 1,149 s on 32 vCPUs (Intel Xeon 6975P-C).", "r²SCAN relaxation of the perfect supercell, and band edges in the primitive cell, in our DFT code (144 atoms): 30 s on 32 vCPUs (AMD EPYC)."]}